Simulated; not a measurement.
{"formula": "Cs2MgH4", "space_group": "Pnma", "property": "lattice thermal conductivity", "of": {"temperature_K": 600}, "method": {"name": "the phonons' Boltzmann equation with three-phonon, four-phonon and isotope scattering, and wave-like tunnelling between branches, on forces from r²SCAN", "program": "The DFT code, phono3py 4.13 and FourPhonon 1.3, with our own scripts for the force constants", "known_error": "In our tests near 300 K, some in PBEsol, crystals that were too anharmonic for this method or had imaginary modes came out at 0.3 to 4 times the measured value."}, "notes": ["An element's sites are numbered in the order in which the structure lists them.", "Wavevectors q are in the reciprocal axes of the conventional cell.", "The remaining notes are on the crystal's structure and ground state.", "The gap in r²SCAN is typically 20 to 30% too narrow, by our tests."], "caution": "Some of these results are doubtful; see the notes after them.", "structure": {"cell": {"a": 8.62, "b": 6.563, "c": 11.546}, "sites": [["Cs", "4c", 0.0139, 0.25, 0.1944], ["Cs", "4c", 0.3417, 0.25, 0.9078], ["Mg", "4c", 0.2666, 0.25, 0.5808], ["H", "4c", 0.1929, 0.25, 0.43], ["H", "4c", 0.4804, 0.25, 0.5902], ["H", "8d", 0.1873, 0.02, 0.6509]], "relaxed_in": "r²SCAN", "starting_structure": "a measured one, of the deuterated compound, from the Crystallography Open Database"}, "values": {"conductivity_W_per_m_K": null}, "ground_state": {"method": "r²SCAN", "program": "dft", "energy_above_hull_meV_per_atom": 6, "magnetic_order": "none"}, "notes_on_the_results": {"notes": ["The conductivity isn't settled, since in displacements as large as thermal motion's at 600 K the cubic forces are 37.0% of the harmonic ones, and we trust force constants of the lattice at rest only up to 30%. The fitted force constants give no imaginary phonon.", "Its phonons' widths are on average 33.5% of their frequencies, counting none as over 100%, where we trust this perturbation theory only up to 8%. Without four-phonon scattering, whose calculated rates are unsure once they are so high, the mean width would be 16.9%. The solution itself came to 0.58 W/(m K), as a mean over directions. That and the figures below may be far off, and count as no values. In our tests, crystals that were too anharmonic mostly came out at 0.4 to 0.9 times their measured conductivities, but CuI at 4 times. The force constants were fitted to the forces in 50 randomly displaced supercells, with Born charges found by perturbation theory with r²SCAN.", "By direction, the solution came to 0.63 W/(m K) along a, 0.59 along b and 0.53 along c.", "The heat capacity is 1.52 MJ/(m³ K). In displacements as large as classical thermal motion's, the cubic forces are 37% of the harmonic ones. The strongest bonds set that figure, which says little of a loosely held atom. Over all the modes, most of which carry little heat, the phonons' widths are on average 33.5% of their frequencies, and would be 16.9% without four-phonon scattering. Four-phonon collisions make 38% of the scattering of those that carry the heat.", "Half of the heat is carried by phonons below 25 cm⁻¹, and nine tenths below 68, in a spectrum that reaches 1348 and whose widest gap runs from 757 to 1206. Half is carried by free paths of over 4.9 nm, in modes that hold 0.62% of the heat capacity. Half is carried by phonons that are faster than 1.5 km/s, and half by those that live longer than 3.7 ps. These medians follow whichever modes still carry the heat, so more scattering can raise them.", "By frequency, in steps of 100 cm⁻¹ from zero, the shares of the heat are 90, 3, 1, 0, 0, 1 and 3%, with 2% above 700. By branch, counted from the lowest at each wavevector, the first 6 carry 19, 26, 23, 4, 3 and 1%, and the other 78 together 24%.", "These are the 8 modes with the largest shares of the heat on this mesh of 175 wavevectors, each with its number of equivalent wavevectors, its frequency, speed and lifetime, and their joint share: branch 3 at q = (1/5, 0, 1/5), ×4, 27 cm⁻¹, 2.5 km/s, 5.7 ps, 5.0%; branch 3 at q = (0, 0, 1/5), ×2, 15 cm⁻¹, 2.6 km/s, 11 ps, 4.4%; branch 3 at q = (1/5, 1/7, 0), ×4, 29 cm⁻¹, 2.5 km/s, 4.5 ps, 4.0%; branch 3 at q = (1/5, 0, 0), ×2, 22 cm⁻¹, 2.7 km/s, 5.7 ps, 3.8%; branch 1 at q = (1/5, 0, 0), ×2, 13 cm⁻¹, 1.5 km/s, 15 ps, 3.3%; branch 2 at q = (0, 1/7, 0), ×2, 12 cm⁻¹, 1.6 km/s, 15 ps, 3.1%; branch 2 at q = (0, 1/7, 1/5), ×4, 15 cm⁻¹, 1.6 km/s, 9.6 ps, 3.0%; branch 2 at q = (1/5, 0, 0), ×2, 13 cm⁻¹, 1.6 km/s, 12 ps, 2.8%. The modes nearest Γ also stand for the longer waves that the mesh misses, so their shares, and those of the lowest frequencies, depend on the mesh. The four-phonon rates are sampled at random, so the lifetime and share of a mode that is scattered mostly that way can be far off.", "It would be 29% higher without four-phonon scattering, the same with one isotope of each element, and the same by relaxation times. Tunnelling between modes gives 70% of it, or 0.41 W/(m K), which is left out of the shares of the heat above. Our own correction for the longest sound waves, which phono3py's mesh samples poorly, gives 6% of the conductivity. In grains of 100 nm, whose walls scatter every phonon, it is 0.57 W/(m K), or 98% as much. That includes 0.41 W/(m K) of tunnelling, which was calculated again with the walls' scattering added to the modes' widths. Of the heat in those grains, tunnelling aside, half is carried below 27 cm⁻¹ and nine tenths below 137, and the lowest three branches carry 66%. With tunnelling, the conductivity within such a grain is 0.61 W/(m K) along a, 0.58 along b and 0.52 along c. Tunnelling isn't calculated again for the mean values without four-phonon scattering and with one isotope of each element, but is held at 0.41 W/(m K).", "By the fitted force constants, the lowest optical mode at Γ is 31 cm⁻¹, with 97% of its kinetic energy on Cs (72% on Cs2 and 25% on Cs1); and the lowest mode of the waves that double the cell, at q = (0, 0, 1/2), is 22 cm⁻¹, moving the atoms mostly along b, with 92% of its kinetic energy on Cs (46% on Cs2 and 45% on Cs1). Under 40 cm⁻¹ the fit can be off by tens of cm⁻¹, and can hide a weak instability. A mode can be low because its atoms are heavy, so these shares needn't show which atom is held most loosely.", "At 600 K its phonons are strongly damped. Heat then also shifts their frequencies, which is left out, and can change the value by a third or more. Hydrogen's zero-point motion is large, and its effect on the force constants is left out. In our test, r²SCAN gave LiH 1.5 times its measured conductivity, and NaH 3 times a pressed pellet's.", "A separate calculation of its harmonic spectrum, by frozen waves, found no imaginary mode at its own wavevectors."]}, "run_times": {"this_property": ["Drawing of randomly displaced supercells: 3 s on 4 vCPUs (Intel Xeon).", "r²SCAN single point, 54 runs: from 8 s (84 atoms, 6 k-points) to 44 s (140 atoms, 6 k-points) on 16 vCPUs (AMD EPYC), summing to 16 min.", "r²SCAN DFPT permittivity and Born charges with their ground state (28 atoms, 18 k-points, further k-points of its own for the field's response): 26 s on 16 vCPUs (AMD EPYC).", "phono3py and FourPhonon, phonon Boltzmann transport with three-phonon scattering and randomly sampled four-phonon processes, after a fit of force constants to given forces (28 atoms, 175 three-phonon q-points): 6.9 min on 16 vCPUs (AMD EPYC).", "Together these used 6.3 vCPU-hours."]}}